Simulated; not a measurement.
{"formula": "MoPdPt", "space_group": "Pmmn", "property": "optical response and colour of a metal", "method": {"name": "r²SCAN", "program": "dft", "known_error": "In our tests on 21 metals, its reflectance near 633 nm missed the measured one by 4 percentage points in the median, but by 19 to 28 in copper, TiN and AuAl₂, and in an earlier test by 38 in VN."}, "notes": ["The spectrum is that of independent particles, without local fields or spin–orbit coupling. The free electrons' damping isn't calculated, but taken as 0.1 eV. The transitions between bands are smeared by 0.1 eV, and their lifetimes, which would smooth peaks and dips, are left out.", "A reflectance is a flat surface's at normal incidence, and the colour is that of its mirror reflection in daylight. They and ε are means over polarisations. The film is free-standing and has that mean ε, and the sunlight is AM1.5G. The sphere is far smaller than the wavelength, and a value for a range is a mean over photon energy. The dip is the lowest clear local minimum from 390 to 750 nm, and its place is only rough.", "The lowest plasmon is taken as the first energy at which ε₁ rises through zero with an ε₂ under 2, or under 5 if that zero is sharp."], "values": {"unscreened_plasma_energy_of_free_electrons_eV": 5.53, "least_unscreened_plasma_energy_over_polarisations_eV": 3.99, "polarisation_of_plasmon_and_onset": "along a", "lowest_plasmon_eV": null, "interband_onset_eV": null, "reflectance_percent": {"450 nm": 65, "550 nm": 61, "633 nm": 61, "650 nm": 61}, "permittivity_at_633_nm": {"ε1": 4.7, "ε2": 36}, "dip_in_reflectance": {"wavelength_nm": 580, "reflectance_percent": 60}, "interband_ε2": {"0.5 eV": 44, "0.75 eV": 48, "1 eV": 56, "1.25 eV": 43, "1.5 eV": 37, "2 eV": 35, "3 eV": 32, "5 eV": 7.6}, "colour_CIELAB": {"L*": 82, "a*": 1, "b*": -3, "C*": 3}, "sunlight_absorbed_by_an_opaque_piece_percent": 35, "daylight_through_a_10_nm_film_percent": 11, "width_of_hyperbolic_range_eV": 0.0, "absorption_of_a_small_sphere_in_water_um2_per_um3": {"400 to 700 nm": 7.4, "700 to 1350 nm": 3.2}, "mean_interband_ε2_from_800_to_2500_nm": 46}, "structure": {"origin_choice": 2, "cell": {"a": 2.755, "b": 3.945, "c": 8.263}, "sites": [["Mo", "2a", 0.25, 0.25, 0.2486], ["Pd", "2a", 0.25, 0.25, 0.5815], ["Pt", "2a", 0.25, 0.25, 0.9099]], "relaxed_in": "r²SCAN", "starting_structure": "a calculated one from the Open Quantum Materials Database"}, "ground_state": {"method": "r²SCAN", "program": "dft", "energy_above_hull_meV_per_atom": 14, "magnetic_order": "none"}, "notes_on_the_results": {"notes": ["The free electrons' plasma energy is 5.53 eV (7.2 along a, 5.0 along b and 4.0 along c). The plasmon is given for light polarised along a, where the crystal conducts best. That polarisation's ε₁ first rises through zero at 1.97 eV, but with an ε₂ of 28 that is too damped to count as a plasmon. That polarisation has no plasmon up to 24 eV.", "Up to 8 eV, the mean ε₂ of the transitions between bands has a local peak of 56 at 1.0 eV. For light polarised along a, the ε₂ of the transitions between bands is already over 1 at 0.3 eV, the lowest energy that is looked at, so no onset is given.", "At 633 nm, by axis, ε is −0.13 + 28i along a, 1.5 + 33i along b and 13 + 46i along c. Depending on the polarisation, it reflects 59% along a, 61% along b and 63% along c, a contrast of 4 points.", "The absorption of a small sphere of it in water has no strong, clear peak between 0.5 and 5 eV, but rises to 58 μm² per μm³ by 5 eV. The sphere's plasmon needs ε₁ near −3.5 and a small ε₂.", "From 0.53 eV to 1.96 eV, ε₁ is negative for one polarisation and positive for another, and that is the widest of several such stretches. But to count as hyperbolic it has to be larger in size than ε₂ in both, and no such range is 0.05 eV wide. Within that stretch it comes nearest at 0.68 eV, where ε is −61 + 72i along a, −17 + 62i along b and 28 + 32i along c.", "The remaining notes are on the crystal's structure and ground state.", "The crystal lies 14 meV per atom above another structure of this formula, one from OQMD in space group Imm2."]}, "run_times": {"this_property": ["r²SCAN single point with independent-particle optics (6 atoms, 672 k-points, 336-point k-mesh for the optics, 110 bands, k·p interpolation between the k-points): 1.9 min on 4 vCPUs (Intel Xeon)."]}}